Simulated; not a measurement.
{"formula": "Ce2InGe2", "space_group": "P4/mbm", "property": "a calculation that gave no result", "of": {"calculation": "a slab", "settings": {"faces": 3, "most_electrons": 2100, "hybrid_electrons": 1200, "states": true, "thickness": 12, "hybrid": false}, "face": "(1 0 0)", "cut": "1 of 2"}, "method": {"name": "a slab, for the crystal as relaxed in r²SCAN", "program": "dft"}, "notes": ["The remaining notes are on the crystal's structure and ground state.", "r²SCAN leaves the 4f electron of trivalent Ce at the Fermi level, which can make an insulator a metal. A partly filled 4f shell has several states in r²SCAN, and a calculation can end in one that is up to 0.1 eV per atom above the lowest.", "r²SCAN can give a metal moments that are too large, or that the real one lacks, and can choose the wrong order."], "caution": "The crystal's structure or ground state is in some doubt; see the notes after the results.", "structure": {"cell": {"a": 7.578, "c": 4.37}, "sites": [["Ce", "4g", 0.1814, 0.6814, 0], ["In", "2b", 0, 0, 0.5], ["Ge", "4h", 0.3832, 0.8832, 0.5]], "relaxed_in": "r²SCAN", "starting_structure": "a measured one from the Crystallography Open Database"}, "ground_state": {"method": "r²SCAN", "program": "dft", "energy_above_hull_meV_per_atom": 0, "magnetic_order": "antiferromagnetic", "kind_of_order_is_decided_in_this_method": false}, "notes_on_the_results": {"notes": ["The slab of (1 0 0) gave no values. A run needed more time or memory than it was given.", "The remaining notes are on the crystal's structure and ground state.", "The magnetic order is undecided, since the lowest states are too close to rank with confidence."]}, "run_times": {"this_calculation": ["The learned potential PET-OMat, first guess at the structure, which DFT may not use (20 atoms): 10 s on 4 vCPUs (AMD EPYC).", "The learned potential PET-OMat, screening and relaxations of candidate slabs, 4 runs: from 35 s (at most 96 atoms, 1 face) to 1.7 min (at most 96 atoms, 9 faces) on 16 vCPUs (AMD EPYC), summing to 4.7 min.", "r²SCAN relaxation in a fixed cell, with its SCF unconverged, 5 runs (spin-polarised, cell with vacuum): from 32 min (20 atoms, 36 k-points) to 89 min (40 atoms, 27 k-points) on 16 vCPUs (Intel Xeon), summing to 5.0 h.", "r²SCAN relaxation in a fixed cell, with its SCF unconverged (80 atoms, 18 k-points, spin-polarised, cell with vacuum): 2.8 h on 32 vCPUs (AMD EPYC).", "r²SCAN relaxation in a fixed cell, unfinished, 4 runs (spin-polarised, cell with vacuum): from 5.0 h (40 atoms, 27 k-points) to 5.0 h (80 atoms, 18 k-points) on 32 vCPUs (Intel Xeon), summing to 20 h.", "r²SCAN relaxation in a fixed cell (20 atoms, 36 k-points, spin-polarised, cell with vacuum, 5 steps): 80 min on 32 vCPUs (Intel Xeon).", "r²SCAN single point, with its SCF unconverged (20 atoms, 78 k-points, spin-polarised, cell with vacuum): 29 min on 16 vCPUs (Intel Xeon).", "r²SCAN single point (20 atoms, 78 k-points, spin-polarised, cell with vacuum): 83 min on 32 vCPUs (Intel Xeon).", "r²SCAN single point (20 atoms, 546 k-points, spin-polarised): 17 min on 16 vCPUs (Intel Xeon).", "r²SCAN relaxation in a fixed cell, out of memory, 2 runs (spin-polarised, cell with vacuum): 2 s (40 atoms, 20 k-points) and 6 s (80 atoms, 18 k-points) on 32 vCPUs (Intel Xeon).", "Together these used 912 vCPU-hours."]}}